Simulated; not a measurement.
{"formula": "Y4SiCBi", "space_group": "Cmcm", "property": "relaxed structure and formation energy", "method": {"name": "r²SCAN", "program": "our DFT code", "known_error": "On alloys and other crystals with few anions or none in our tests, it missed measured formation enthalpies by 0.05 eV per atom and volumes by 1.5% on average. Its competing phases and elements may have used any of our builds. Put on one zero, their energies agreed within 0.13 meV per atom in nine of ten, but about one magnetic run in fifty ended in another state."}, "notes": ["A learned potential took the relaxation's first steps, and DFT finished it. No distortion of lower symmetry was looked for, except any that an order of spins or orbitals brings, so the crystal may be unstable against one.", "The values with spin–orbit coupling rest on a further run, with no atom moved. All the others leave it out. In our tests on six compounds, our DFT code and VASP differed by 0.01 eV per atom on average in the coupling's effect on the formation energy.", "The hull is built from a list of measured and predicted phases of these elements, in the same method. Most of those were relaxed by a learned potential and then loosely by DFT, which in a few left the potential's cell as it was.", "In our tests the cohesive energies of 22 transition metals missed by 0.4 eV per atom on average, and a compound carries its elements' errors in proportion.", "Without spin–orbit coupling, which lowers free atoms of Tl, Pb, Bi and Po, the cohesive energy is too high.", "The states at the Fermi level are averaged over about 0.1 eV.", "A label such as Y1 counts that element's sites, in the structure's order.", "Our list of phases has no other structure of this formula, so none was compared."], "structure": {"cell": {"a": 6.725, "b": 15.51, "c": 6.744}, "sites": [["Y", "4c", 0, 0.0819, 0.25], ["Y", "4c", 0, 0.4056, 0.25], ["Y", "8d", 0.25, 0.25, 0], ["Si", "4c", 0, 0.8852, 0.25], ["C", "4c", 0, 0.2471, 0.25], ["Bi", "4c", 0, 0.6047, 0.25]], "relaxed_in": "r²SCAN", "before_relaxation": {"source": "a calculated one from the Alexandria database", "space_group": "Cmcm", "cell": {"a": 6.747, "b": 15.538, "c": 6.764}, "sites": [["Y", "4c", 0, 0.0821, 0.25], ["Y", "4c", 0, 0.4049, 0.25], ["Y", "8d", 0.25, 0.25, 0], ["Si", "4c", 0, 0.8847, 0.25], ["C", "4c", 0, 0.2458, 0.25], ["Bi", "4c", 0, 0.6041, 0.25]]}}, "values": {"formation_energy_eV_per_atom": -0.735, "energy_above_hull_meV_per_atom": 41, "cohesive_energy_eV_per_atom": 5.17, "band_gap_eV": 0.0, "states_at_fermi_level_per_eV_per_atom": 0.55, "unenhanced_sommerfeld_coefficient_mJ_per_K2_per_mol_of_atoms": 1.29, "density_g_per_cm3": 5.71, "volume_Å3_per_atom": 25.12, "magnetic_order": "none", "formation_energy_with_spin_orbit_eV_per_atom": -0.724, "band_gap_with_spin_orbit_eV": 0.0, "states_at_fermi_level_with_spin_orbit_per_eV_per_atom": 0.55, "dimensions_of_bonding": 3, "is_polar": false, "nearest_neighbours_Å": {"Y–C": 2.38, "Y–Si": 3.05, "Y–Bi": 3.09}, "neighbours": {"Y1": "1 C at 2.56 Å, 3 Si (1 at 3.05 and 2 at 3.41 Å), 2 Bi at 3.38 Å and 4 Y at 3.53 Å", "Y2": "1 C at 2.46 Å, 3 Bi (1 at 3.09 and 2 at 3.38 Å), 2 Si at 3.38 Å and 4 Y at 3.39 Å", "Y3": "2 C at 2.38 Å (180° apart), 2 Si at 3.17 Å, 2 Bi at 3.28 Å and 8 Y at 3.36 to 3.53 Å", "Si": "9 Y at 3.05 to 3.41 Å", "C": "6 Y (4 at 2.38, 1 at 2.46 and 1 at 2.56 Å) [CY₆ octahedron]", "Bi": "9 Y (1 at 3.09, 4 at 3.28 and 4 at 3.38 Å)"}, "lowest_mixture_of_other_formulas": [{"formula": "Y15Si9C", "space_group": "P6_3mc", "share_of_atoms": 0.397, "formation_energy_eV_per_atom": -0.794, "structure_is_by_analogy": true}, {"formula": "Y3CBi", "space_group": "Cmmm", "share_of_atoms": 0.381, "formation_energy_eV_per_atom": -0.706, "structure_is_from": "OQMD"}, {"formula": "YBi", "space_group": "Fm-3m", "share_of_atoms": 0.133, "formation_energy_eV_per_atom": -1.128, "structure_is_from": "the Materials Project"}, {"formula": "Y3C4", "space_group": "P4/mnc", "share_of_atoms": 0.089, "formation_energy_eV_per_atom": -0.475, "structure_is_from": "the Materials Project"}], "energy_above_that_mixture_meV_per_atom": 41}, "notes_on_the_results": {"notes": ["The formation energy is relative to hcp Y (ferromagnetic in r²SCAN, unlike the real metal; the moments lower that metal by about 40 meV per Y atom), diamond Si, graphite and rhombohedral Bi.", "No lower state came from starting with parallel or opposed spins."]}, "run_times": {"relaxation_and_ground_state": ["The learned potential PET-MAD, first guess at the structure, which DFT may not use (14 atoms): 11 s on 4 vCPUs (AMD EPYC).", "Our DFT code, r²SCAN single point, 2 runs (14 atoms): 12 s (120 k-points, light settings) and 25 s (36 k-points, spin-polarised) on 4 vCPUs (AMD EPYC).", "Our DFT code, r²SCAN single point, 9 runs: from 7 s (14 atoms, 120 k-points, spin-polarised, light settings) to 24 s (28 atoms, 60 k-points, spin-polarised, light settings) on 16 vCPUs (AMD EPYC), summing to 2.1 min.", "Our DFT code, r²SCAN relaxation (14 atoms, 120 k-points, 5 steps): 16 s on 16 vCPUs (Intel Xeon).", "Our DFT code, r²SCAN single point with band energies (14 atoms, 144 k-points, bands at 133 k-points): 15 s on 16 vCPUs (AMD EPYC).", "Our DFT code, r²SCAN single point with density of states (14 atoms, 75 k-points, 600-point k-mesh for the density of states): 13 s on 16 vCPUs (AMD EPYC).", "Our DFT code, r²SCAN+SOC single point with density of states (14 atoms, 75 k-points, 600-point k-mesh for the density of states): 31 s on 16 vCPUs (AMD EPYC).", "Together these used 57 vCPU-minutes."]}}